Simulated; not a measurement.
{"formula": "NaYW2O8", "space_group": "I-4", "property": "relaxed structure and formation energy", "method": {"name": "r²SCAN", "program": "dft", "known_error": "On oxides and halides in our tests, it missed measured formation enthalpies by 0.07 eV per atom and volumes by 1% on average. Its competing phases and elements may have used any of our builds. Put on one zero, their energies agreed within 0.13 meV per atom in nine of ten, but about one magnetic run in fifty ended in another state."}, "notes": ["A learned potential took the relaxation's first steps, and DFT finished it. No distortion of lower symmetry was looked for, except any that an order of spins or orbitals brings, so the crystal may be unstable against one.", "The values with spin–orbit coupling rest on a further run, with no atom moved. All the others leave it out.", "The hull is built from a list of measured and predicted phases of these elements, in the same method. Most of those were relaxed by a learned potential and then loosely by DFT, which in a few left the potential's cell as it was.", "In our tests the cohesive energies of 22 transition metals missed by 0.4 eV per atom on average, and a compound carries its elements' errors in proportion.", "A label such as W1 counts that element's sites, in the structure's order.", "The formation energy is relative to bcc Na, hcp Y (ferromagnetic in r²SCAN, unlike the real metal; the moments lower that metal by about 40 meV per Y atom), bcc W and O₂ molecules.", "In a wide-gap oxide of Ti, V, Nb, Ta, Mo or W, the gap in r²SCAN is typically 0 to 15% below the measured edge of absorption, by our tests."], "structure": {"cell": {"a": 5.199, "c": 11.202}, "sites": [["Na", "2a", 0, 0, 0], ["Y", "2c", 0, 0.5, 0.25], ["W", "2b", 0, 0, 0.5], ["W", "2d", 0, 0.5, 0.75], ["O", "8g", 0.1493, 0.2423, 0.4101], ["O", "8g", 0.1647, 0.7427, 0.8335]], "relaxed_in": "r²SCAN", "before_relaxation": {"source": "a calculated one from the Open Quantum Materials Database", "space_group": "I-4", "cell": {"a": 5.188, "c": 11.145}, "sites": [["Na", "2a", 0, 0, 0], ["Y", "2c", 0, 0.5, 0.25], ["W", "2b", 0, 0, 0.5], ["W", "2d", 0, 0.5, 0.75], ["O", "8g", 0.1556, 0.2429, 0.409], ["O", "8g", 0.1678, 0.7441, 0.8352]]}}, "values": {"formation_energy_eV_per_atom": -2.744, "energy_above_hull_meV_per_atom": 0, "cohesive_energy_eV_per_atom": 6.4, "band_gap_eV": 4.33, "gap_is_direct": false, "least_direct_gap_eV": 4.38, "density_g_per_cm3": 6.66, "volume_Å3_per_atom": 12.62, "magnetic_order": "none", "formation_energy_with_spin_orbit_eV_per_atom": -2.735, "band_gap_with_spin_orbit_eV": 4.28, "least_direct_gap_with_spin_orbit_eV": 4.33, "dimensions_of_bonding": 3, "is_polar": false, "nearest_neighbours_Å": {"W–O": 1.79, "Y–O": 2.37, "Na–O": 2.45}, "neighbours": {"Na": "8 O (4 at 2.45 and 4 at 2.48 Å) [NaO₈ triangular dodecahedron]", "Y": "8 O (4 at 2.37 and 4 at 2.39 Å) [YO₈ triangular dodecahedron]", "W1": "4 O at 1.79 Å [WO₄ tetrahedron]", "W2": "4 O at 1.79 Å [WO₄ tetrahedron, angles 106 to 117°]", "O1": "1 W at 1.79 Å, 1 Y at 2.37 Å and 1 Na at 2.48 Å", "O2": "1 W at 1.79 Å, 1 Y at 2.39 Å and 1 Na at 2.45 Å"}, "shortest_distances_of_other_pairs_Å": {"Na–W": 3.68, "Y–W": 3.68, "Na–Y": 3.82, "W–W": 3.82}, "lowest_mixture_of_other_formulas": [{"formula": "Y2W3O12", "space_group": "C2/c", "share_of_atoms": 0.567, "formation_energy_eV_per_atom": -2.866, "structure_is_by_analogy": true}, {"formula": "Na5YW4O16", "space_group": "I4_1/a", "share_of_atoms": 0.433, "formation_energy_eV_per_atom": -2.527, "structure_is_from": "the Materials Project"}], "energy_above_that_mixture_meV_per_atom": -25}, "notes_on_the_results": {"notes": ["Through its 8 O, Na shares edges with 4 Y, and corners with 8 W. Through its 8 O, Y shares edges with 4 Na, and corners with 8 W. Through its 4 O, each W shares corners with 4 Na and 4 Y.", "Another structure of this formula, one built by analogy with a form of YAgW₂O₈, in space group C2/m, is level with the crystal, and has nearly the same volume.", "No moments survive from a start with parallel spins.", "The band gap is indirect, from Γ to the zone-boundary point k = (0, 0, 1). The least direct gap lies at Γ. Here k is in the reciprocal axes of the conventional cell."]}, "run_times": {"relaxation_and_ground_state": ["The learned potential PET-MAD, first guess at the structure, which DFT may not use (12 atoms): 13 s on 4 vCPUs (AMD EPYC).", "r²SCAN single point, 3 runs (12 atoms): from 5 s (36 k-points) to 10 s (245 k-points) on 4 vCPUs (AMD EPYC), summing to 25 s.", "r²SCAN relaxation (12 atoms, 75 k-points, 6 steps): 14 s on 4 vCPUs (AMD EPYC).", "r²SCAN single point with band energies, 2 runs (12 atoms, 75 k-points): 8 s (bands at 7 k-points) and 13 s (bands at 81 k-points) on 4 vCPUs (AMD EPYC).", "r²SCAN+SOC single point with band energies (12 atoms, 36 k-points, bands at 7 k-points): 11 s on 4 vCPUs (AMD EPYC).", "Together these used 5.6 vCPU-minutes."]}}